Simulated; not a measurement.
{"series": "Ions by the loss of Et from GeEtX, in the gas", "what_changes": "the ligand X", "about": "These values are gathered from the members' own records, and the series may have further members that aren't given here. A pair of members is compared in the methods that have both. The methods disagree on it if two put it in opposite orders, each by more than any stated margin, and it's otherwise too close to tell if one is within that margin. Signs are counted likewise. A percentage is null where the mean size is within the margin. Agreement between methods doesn't show that they're right.", "quantities": [{"quantity": "the threshold at 0 K of dissociative attachment, with the electron on what is lost, in eV", "methods_and_checks": ["A threshold is the least energy that an electron has to bring for the parts at rest, with no barrier or resonance calculated, and a negative one means that the step gives out energy. Single points in PySCF, in a triple-zeta basis with diffuse functions (quadruple zeta for CCSD(T)), on ωB97X-D3(BJ) structures, with a shared spin–orbit shift and, unless the value is vertical, zero-point energy. A member may never have been made. Each ion has the lowest form that any start reached. Other isomers weren't searched for, and may lie lower. Thresholds of attachment aren't checked against measurements."], "members": [{"member": "e⁻ + GeHEt → GeH + C2H5⁻ (X = H)", "ωB97M-V": 2.76, "PBE0-D3(BJ)": 2.85, "r²SCAN-D4": 2.76, "B2GP-PLYP-D3(BJ)": 2.85, "CCSD(T)": 2.77}, {"member": "e⁻ + GeMeEt → GeMe + C2H5⁻ (X = Me)", "ωB97M-V": 2.79, "PBE0-D3(BJ)": 2.87, "r²SCAN-D4": 2.78, "B2GP-PLYP-D3(BJ)": 2.88, "CCSD(T)": 2.82}, {"member": "e⁻ + GeEt2 → GeEt + C2H5⁻ (X = Et)", "ωB97M-V": 2.78, "PBE0-D3(BJ)": 2.85, "r²SCAN-D4": 2.77, "B2GP-PLYP-D3(BJ)": 2.86, "CCSD(T)": 2.81}, {"member": "e⁻ + GeEtCl → GeCl + C2H5⁻ (X = Cl)", "ωB97M-V": 2.78, "PBE0-D3(BJ)": 2.86, "r²SCAN-D4": 2.77, "B2GP-PLYP-D3(BJ)": 2.87, "CCSD(T)": 2.8}], "agreement": {"margin": 0.05, "all methods": {"on_each_member's_sign": {"agree": 4, "disagree": 0}, "on_each_pair's_order": {"agree": 0, "disagree": 0, "too_close_to_tell": 6}}, "PBE0-D3(BJ) against ωB97M-V": {"on_each_member's_sign": {"agree": 4, "disagree": 0}, "on_each_pair's_order": {"agree": 0, "disagree": 0, "too_close_to_tell": 6}, "mean_difference": 0.08, "mean_absolute_difference_as_percent_of_the_mean_size": 2.9, "mean_absolute_difference_in_changes_between_members_as_percent_of_their_mean_size": null}, "r²SCAN-D4 against ωB97M-V": {"on_each_member's_sign": {"agree": 4, "disagree": 0}, "on_each_pair's_order": {"agree": 0, "disagree": 0, "too_close_to_tell": 6}, "mean_difference": -0.0075, "mean_absolute_difference_as_percent_of_the_mean_size": 0.3, "mean_absolute_difference_in_changes_between_members_as_percent_of_their_mean_size": null}, "B2GP-PLYP-D3(BJ) against ωB97M-V": {"on_each_member's_sign": {"agree": 4, "disagree": 0}, "on_each_pair's_order": {"agree": 0, "disagree": 0, "too_close_to_tell": 6}, "mean_difference": 0.0875, "mean_absolute_difference_as_percent_of_the_mean_size": 3.2, "mean_absolute_difference_in_changes_between_members_as_percent_of_their_mean_size": null}, "CCSD(T) against ωB97M-V": {"on_each_member's_sign": {"agree": 4, "disagree": 0}, "on_each_pair's_order": {"agree": 0, "disagree": 0, "too_close_to_tell": 6}, "mean_difference": 0.0225, "mean_absolute_difference_as_percent_of_the_mean_size": 0.8, "mean_absolute_difference_in_changes_between_members_as_percent_of_their_mean_size": null}}}, {"quantity": "the threshold at 0 K of dissociative ionisation, in eV", "methods_and_checks": ["A threshold is the least energy that an electron has to bring for the parts at rest, with no barrier or resonance calculated, and a negative one means that the step gives out energy. Single points in PySCF, in a triple-zeta basis with diffuse functions (quadruple zeta for CCSD(T)), on ωB97X-D3(BJ) structures, with a shared spin–orbit shift and, unless the value is vertical, zero-point energy. A member may never have been made. Each ion has the lowest form that any start reached. Other isomers weren't searched for, and may lie lower. The check that follows covers only the members that are marked as within it. On 16 measured thresholds of dissociative ionisation (of halomethanes, three hydrides and three carbonyls), ωB97M-V is off by a mean of 0.25 eV (2.1%), which passes the limit of 3% that was set beforehand, as do its trends."], "members": [{"member": "e⁻ + GeHEt → GeH⁺ + C2H5 + 2 e⁻ (X = H)", "ωB97M-V": 10.2, "PBE0-D3(BJ)": 10.3, "r²SCAN-D4": 10.32, "B2GP-PLYP-D3(BJ)": 10.24, "CCSD(T)": 10.31}, {"member": "e⁻ + GeMeEt → GeMe⁺ + C2H5 + 2 e⁻ (X = Me)", "ωB97M-V": 9.44, "PBE0-D3(BJ)": 9.49, "r²SCAN-D4": 9.46, "B2GP-PLYP-D3(BJ)": 9.5, "CCSD(T)": 9.6}, {"member": "e⁻ + GeEt2 → GeEt⁺ + C2H5 + 2 e⁻ (X = Et)", "ωB97M-V": 9.28, "PBE0-D3(BJ)": 9.28, "r²SCAN-D4": 9.22, "B2GP-PLYP-D3(BJ)": 9.34, "CCSD(T)": 9.46}, {"member": "e⁻ + GeEtCl → GeCl⁺ + C2H5 + 2 e⁻ (X = Cl)", "ωB97M-V": 9.84, "PBE0-D3(BJ)": 9.89, "r²SCAN-D4": 9.81, "B2GP-PLYP-D3(BJ)": 9.87, "CCSD(T)": 9.95}], "agreement": {"margin": 0.05, "all methods": {"on_each_member's_sign": {"agree": 4, "disagree": 0}, "on_each_pair's_order": {"agree": 6, "disagree": 0}}, "PBE0-D3(BJ) against ωB97M-V": {"on_each_member's_sign": {"agree": 4, "disagree": 0}, "on_each_pair's_order": {"agree": 6, "disagree": 0}, "mean_difference": 0.05, "mean_absolute_difference_as_percent_of_the_mean_size": 0.5, "mean_absolute_difference_in_changes_between_members_as_percent_of_their_mean_size": 9.5}, "r²SCAN-D4 against ωB97M-V": {"on_each_member's_sign": {"agree": 4, "disagree": 0}, "on_each_pair's_order": {"agree": 6, "disagree": 0}, "mean_difference": 0.0125, "mean_absolute_difference_as_percent_of_the_mean_size": 0.6, "mean_absolute_difference_in_changes_between_members_as_percent_of_their_mean_size": 18.7}, "B2GP-PLYP-D3(BJ) against ωB97M-V": {"on_each_member's_sign": {"agree": 4, "disagree": 0}, "on_each_pair's_order": {"agree": 6, "disagree": 0}, "mean_difference": 0.0475, "mean_absolute_difference_as_percent_of_the_mean_size": 0.5, "mean_absolute_difference_in_changes_between_members_as_percent_of_their_mean_size": 3.5}, "CCSD(T) against ωB97M-V": {"on_each_member's_sign": {"agree": 4, "disagree": 0}, "on_each_pair's_order": {"agree": 6, "disagree": 0}, "mean_difference": 0.14, "mean_absolute_difference_as_percent_of_the_mean_size": 1.4, "mean_absolute_difference_in_changes_between_members_as_percent_of_their_mean_size": 8.2}}}, {"quantity": "the threshold at 0 K of dissociative attachment, with the electron on what remains, in eV", "methods_and_checks": ["A threshold is the least energy that an electron has to bring for the parts at rest, with no barrier or resonance calculated, and a negative one means that the step gives out energy. Single points in PySCF, in a triple-zeta basis with diffuse functions (quadruple zeta for CCSD(T)), on ωB97X-D3(BJ) structures, with a shared spin–orbit shift and, unless the value is vertical, zero-point energy. A member may never have been made. Each ion has the lowest form that any start reached. Other isomers weren't searched for, and may lie lower. Thresholds of attachment aren't checked against measurements."], "members": [{"member": "e⁻ + GeHEt → GeH⁻ + C2H5 (X = H)", "ωB97M-V": 1.46, "PBE0-D3(BJ)": 1.24, "r²SCAN-D4": 0.98, "B2GP-PLYP-D3(BJ)": 1.43, "CCSD(T)": 1.39}, {"member": "e⁻ + GeMeEt → GeMe⁻ + C2H5 (X = Me)", "ωB97M-V": 1.84, "PBE0-D3(BJ)": 1.63, "r²SCAN-D4": 1.37, "B2GP-PLYP-D3(BJ)": 1.8, "CCSD(T)": 1.77}, {"member": "e⁻ + GeEt2 → GeEt⁻ + C2H5 (X = Et)", "ωB97M-V": 1.78, "PBE0-D3(BJ)": 1.56, "r²SCAN-D4": 1.3, "B2GP-PLYP-D3(BJ)": 1.72, "CCSD(T)": 1.7}, {"member": "e⁻ + GeEtCl → GeCl⁻ + C2H5 (X = Cl)", "ωB97M-V": 1.31, "PBE0-D3(BJ)": 1.14, "r²SCAN-D4": 0.93, "B2GP-PLYP-D3(BJ)": 1.29, "CCSD(T)": 1.28}], "agreement": {"margin": 0.05, "all methods": {"on_each_member's_sign": {"agree": 4, "disagree": 0}, "on_each_pair's_order": {"agree": 5, "disagree": 0, "too_close_to_tell": 1}}, "PBE0-D3(BJ) against ωB97M-V": {"on_each_member's_sign": {"agree": 4, "disagree": 0}, "on_each_pair's_order": {"agree": 6, "disagree": 0}, "mean_difference": -0.205, "mean_absolute_difference_as_percent_of_the_mean_size": 12.8, "mean_absolute_difference_in_changes_between_members_as_percent_of_their_mean_size": 8.4}, "r²SCAN-D4 against ωB97M-V": {"on_each_member's_sign": {"agree": 4, "disagree": 0}, "on_each_pair's_order": {"agree": 5, "disagree": 0, "too_close_to_tell": 1}, "mean_difference": -0.453, "mean_absolute_difference_as_percent_of_the_mean_size": 28.3, "mean_absolute_difference_in_changes_between_members_as_percent_of_their_mean_size": 16.2}, "B2GP-PLYP-D3(BJ) against ωB97M-V": {"on_each_member's_sign": {"agree": 4, "disagree": 0}, "on_each_pair's_order": {"agree": 6, "disagree": 0}, "mean_difference": -0.0375, "mean_absolute_difference_as_percent_of_the_mean_size": 2.3, "mean_absolute_difference_in_changes_between_members_as_percent_of_their_mean_size": 6.8}, "CCSD(T) against ωB97M-V": {"on_each_member's_sign": {"agree": 4, "disagree": 0}, "on_each_pair's_order": {"agree": 6, "disagree": 0}, "mean_difference": -0.0625, "mean_absolute_difference_as_percent_of_the_mean_size": 3.9, "mean_absolute_difference_in_changes_between_members_as_percent_of_their_mean_size": 7.9}}}]}